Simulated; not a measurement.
{"formula": "Hf2ZrPt4Sb4", "space_group": "I-42m", "property": "point defect", "of": {"defect": "Se on Sb's site", "site": ["Sb", "4c", 0, 0.5, 0]}, "method": {"name": "r²SCAN supercell at one k-point, searched from several starting structures in PBEsol, corrected for its size, and set against HSE06's band edges", "program": "VASP 6.6.1, with our DFT code for the band edges and the permittivity, and pydefect 0.10.1 for the correction"}, "notes": ["Only the nearest neighbours are listed, so longer bonds may be left out.", "The remaining notes are on the crystal's structure and ground state.", "The gap in r²SCAN is typically 20 to 30% too narrow, by our tests.", "With spin–orbit coupling a gap in r²SCAN is usually too narrow, so it needn't be nearer the real one than the gap without."], "caution": "Some of these results are doubtful; see the notes after them.", "values": {"host_band_gap_eV": 1.47, "stable_charges": [1, 0], "further_charges_may_be_stable": true, "transition_levels": [{"charges": "+1/0", "above_valence_band_eV": 1.19, "below_conduction_band_eV": 0.28}], "formation_energy_with_fermi_level_at_valence_band_top_eV": {"+1": 1.06, "0": 2.24}, "formation_energy_with_fermi_level_in_mid_gap_eV": 1.79, "growth_for_these_energies": {"favours_the_defect": "most", "chemical_potentials_from_elements_at_0_K_eV": {"Se": -1.4, "Sb": -0.34}, "in_equilibrium_with": ["solid Hf₃Pt₄Sb₄ from OQMD", "solid HfPt₃ from the Materials Project", "solid HfSe₂ from the Materials Project", "solid PtSb₂ from the Materials Project"]}, "unpaired_electrons": {"+1": 0, "0": 1}}, "structure": {"cell": {"a": 6.371, "c": 12.482}, "sites": [["Hf", "4d", 0, 0.5, 0.25], ["Zr", "2a", 0, 0, 0], ["Pt", "8i", 0.2358, 0.2358, 0.1321], ["Sb", "4c", 0, 0.5, 0], ["Sb", "4e", 0, 0, 0.2662]], "relaxed_in": "r²SCAN", "starting_structure": "a calculated one from the Open Quantum Materials Database"}, "ground_state": {"method": "r²SCAN", "program": "our DFT code", "energy_above_hull_meV_per_atom": 0, "magnetic_order": "none"}, "notes_on_the_results": {"notes": ["Charges from +1 to −3 were calculated, in a supercell of 55 atoms whose images lie 11.8 Å apart. There, at one mean-value k-point, away from Γ, VASP relaxed 20 defect structures with PBEsol, and then, with r²SCAN, the best at each charge that the defect held. A relaxation stops, often at its first step in the second functional, once it is predicted to gain under 4 meV more in the first or 8 meV in the second, and that gain is counted. One that runs out of steps may have up to 50 meV left. The size correction (after Kumagai and Oba) uses a static permittivity of 17.8 to 18.4 by axis. Of two sites it is on the one that is lowest at a charge of +1, by 0.36 eV in PBEsol. Its other charges were started only there, and on another site its levels may differ.", "Aligned by the mean electrostatic potential, HSE06's valence-band top lies 0.17 eV below r²SCAN's, and its conduction-band bottom 0.03 eV above r²SCAN's, whose gap is 1.27 eV with the supercell's settings. These values leave out spin–orbit coupling, which narrows the ground state's gap by 0.15 eV. Unless it is said below, a deep level stays put while those edges move, so its depth changes by that edge's shift.", "At a charge of 0 the electron has a wide orbital made of the band's own states, so that electron's energy is counted from the conduction-band bottom, and moves with it from r²SCAN to HSE06.", "At a charge of +1, it has 4 Pt at 2.80 Å, 2 Hf at 3.10 Å and 2 Zr at 3.19 Å, where Sb had 4 Pt at 2.79 Å, 2 Hf at 3.12 Å and 2 Zr at 3.19 Å. At a charge of 0, with one unpaired electron, it has 4 Pt at 2.80 to 2.83 Å, 2 Hf at 3.09 to 3.13 Å and 2 Zr at 3.18 to 3.20 Å, where Sb had 4 Pt at 2.79 Å, 2 Hf at 3.12 Å and 2 Zr at 3.19 Å.", "The following capture's numbers are only for information, and aren't settled, since a carrier has a wide orbital, which so small a cell confines. At a charge of 0 the defect can capture a hole from the valence-band top, which frees 1.19 eV. The atoms then move, by 0.9 amu^½ Å in mass-weighted distance, and give 0.02 eV to phonons, so the emission peaks at 1.16 eV. They relax too little within the cell for the phonons' energy to be told from noise, but by a classical estimate the band is 0.08 eV wide at half its height at 300 K. As it came, that energy is 16 meV, for a Huang–Rhys factor of 1.6, which is only for information. The two states' parabolas cross 13.7 eV up, which is the classical barrier to capture without light. Any error in HSE06's gap passes into these energies.", "This method has missed carriers that trap themselves on low-spin Co in its oxides, so it may miss one on Pt here, and a level near a band edge may in truth be deeper. At a charge of −1 the extra electrons spread widely from each of the search's usual starting structures that settled in PBEsol, whose conduction band lies too low. So four distorted starting structures were relaxed again at a k-point where that band lies 0.22 eV higher. None gave a settled structure with those electrons localised in the gap. A DX centre isn't ruled out.", "These further numbers aren't settled. A state at a charge of −1 isn't counted, since a carrier is too loosely held for this method to be trusted on its energy. If it is counted, then by r²SCAN's own states, at +1, 0, −1 and −3, (0/−1) lies 0.11 eV below the conduction-band bottom. A carrier in a wide orbital is counted from its band edge there, and moves with it from r²SCAN to HSE06. The energy of so spread an electron depends on the cell. At its one k-point, the perfect crystal's lowest empty level lies 0.14 eV above the conduction-band bottom."], "on_the_method": {"known_error": "Twenty donors' levels were 0.15 eV from measured ones on average, but the seven deeper than 0.1 eV were 0.4 off and the worst 1.4; formation energies were 0.5 eV off for Schottky and Frenkel pairs, nearly all in halides, and a like calculation of neutral oxygen vacancies was 0.8 eV off."}}, "run_times": {"this_property": ["Our DFT code, r²SCAN single point (11 atoms, 36 k-points): 18 s on 4 vCPUs (Intel Xeon).", "Our DFT code, HSE06 single point with band energies (11 atoms, 75 k-points, bands at 5 k-points): 4.5 min on 16 vCPUs (Intel Xeon).", "Our DFT code, r²SCAN single point with band energies (11 atoms, 75 k-points, bands at 4 k-points): 11 s on 4 vCPUs (Intel Xeon).", "Our DFT code, r²SCAN DFPT Γ-point phonons, permittivity and Born charges with their ground state (11 atoms, 75 k-points, further k-points of its own for the field's response): 86 s on 16 vCPUs (AMD EPYC).", "pydefect, finite-size charge corrections, 24 runs: 1 to 3 s each on 4 vCPUs (AMD EPYC), summing to 47 s.", "Its runs, timed or not, include those on the perfect crystal, and any on an element, but not those behind its hull of competing phases."]}}